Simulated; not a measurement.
{"step": "Zn–O + H₂O → Zn–OH + H–O", "site": "one of the stack's own Zn–O bonds", "place": "1.9 Å into the amorphous InGaZn₄O₇ from interface 2, amorphous InGaZn₄O₇ over amorphous HfO₂", "stack": "amorphous HfO₂ on amorphous InGaZn₄O₇", "series": ["the reactions of one bond (at Zn30–O126, one of the stack's own Zn–O bonds) in a stack of amorphous HfO₂ on amorphous InGaZn₄O₇, by the reagent", "the step X–Y + H₂O → X–OH + H–Y (X and Y are the bond's own atoms), at the bonds of one interface in a stack of amorphous HfO₂ on amorphous InGaZn₄O₇, at interface 2, amorphous InGaZn₄O₇ over amorphous HfO₂"], "model": "The clean cell has 263 atoms and is 11.0 × 11.0 Å in the plane. It repeats 14 Å of amorphous InGaZn₄O₇ and 12 Å of amorphous HfO₂, with no vacuum. The periodic stack has 14 Å of amorphous InGaZn₄O₇ and 12 Å of amorphous HfO₂, with two abrupt interfaces and no hydrogen. Both glasses were melted and quenched together, with walls to keep their cations from mixing, on the learned potential NEP89, and then annealed on the learned potential PET-MAD, while a restraint kept the layers from polarising along the normal. This one was chosen from 10 that r²SCAN relaxed, by their energies, gaps, built-in fields and odd coordinations. r²SCAN aged it by keeping whichever of 560 local disturbances lowered it, and relaxed its atoms and its period at a fixed area. It is one model of many possible local structures.", "method": "Plane-wave PAW DFT in our DFT code, with waves that fade out about a cutoff of 510 eV and end at 561, the one k-point (¼, ¼, ¼) and 0.01 eV of Gaussian smearing. A model of springs sketched routes for this step, with its possible partners and the sides from which they meet. A learned potential followed those, and proposed 3 routes. The meta-GGA r²SCAN took a single point at each one's top, and relaxed the ends of each, with all atoms free in a fixed lattice. It ran a climbing-image nudged elastic band of five inner images on 2 of them, and the one with about the lowest top is given, with a preference for the named bonds and for low ends. The screened hybrid HSE06 then relaxed that route's ends and band again. The values in the double range-separated hybrid HISS are single points on HSE06's structures. The values in r²SCAN+rVV10 and the GGA RPBE are single points on r²SCAN's structures. The periodic images of each stage's fitted dipole are removed by this study's own model of layered dielectrics. Every functional's start, top and end were solved with a search for lower electronic states. This is one step at one site of one model, and another mechanism can be lower. The energies have no vibrations, tunnelling or temperature.", "known_errors": "Against 10 measured activation energies of H₂'s reaction with dangling bonds and of the H's loss, with zero-point terms, HSE06 was 0.35 eV off on average (16% of their size). That missed our marks, but beat predicting no change between like cases. The others' mean misses were: HISS 0.36 eV (17%), r²SCAN 0.39 eV (18%). At the Si and Ge of a channel, its barriers counted from H₂ in the gas were on average 0.33 eV too low (21%), and its energies to free an H atom 0.48 eV too high (18%). Some of the measured barriers count from H₂ dissolved in the oxide, which could move that first error by 0.1 eV (6%) either way. Those are all in Si, SiGe, SiC or SiO₂, and no other material's, passivant's or step's energy was checked. In 162 cases drawn at random, a wider search from another seed found a top over 0.1 eV lower in r²SCAN for 11, by up to 1.05 eV (65% of its barrier). In 124 cases, VASP's r²SCAN barrier on the same structures differed by 0.01 eV on average (0.9%).", "notes": ["In HSE06 and r²SCAN the top is that of the reactants' approach, and O264–H266 breaks between later images, so no rates are given.", "The two paths differ in whether Hf171–O202 changes, so some of the functionals' spread may come from that."], "conventions": "The reaction energy is the end's less the start's. Each is this route's own local minimum, with the reactants or the products side by side, and their lowest form can lie well under it. Atoms keep their numbers in the clean stack, but for added ones and the site's own H, which follow those, and z runs across the layers. Each near atom is given in one periodic image, so a bond may cross the cell's edge. An IAO charge is an atom's charge in our DFT code's intrinsic atomic orbitals.", "bonds_in_HSE06": {"broken": ["Zn30–O126", "Zn54–O264", "Hf147–O229", "O264–H266"], "formed": ["Zn27–O264", "Zn30–O264", "O126–H266"]}, "barrier_eV": {"HSE06": 0.82, "HISS": 0.83, "r²SCAN": 0.84, "r²SCAN+rVV10": 0.85, "RPBE": 0.88}, "reverse_barrier_eV": {"HSE06": 0.36, "HISS": 0.37, "r²SCAN": 0.37, "r²SCAN+rVV10": 0.37, "RPBE": 0.32}, "reaction_energy_eV": {"HSE06": 0.46, "HISS": 0.46, "r²SCAN": 0.47, "r²SCAN+rVV10": 0.48, "RPBE": 0.56}, "eV over the neutral site alone and H₂O in the gas": {"start": {"HSE06": -0.26, "HISS": -0.38, "r²SCAN": -0.56, "r²SCAN+rVV10": -0.84, "RPBE": 0.43}, "top": {"HSE06": 0.57, "HISS": 0.45, "r²SCAN": 0.27, "r²SCAN+rVV10": 0.0, "RPBE": 1.31}, "end": {"HSE06": 0.21, "HISS": 0.08, "r²SCAN": -0.1, "r²SCAN+rVV10": -0.37, "RPBE": 0.99}}, "agreement_of_the_functionals": {"spread_of_the_barrier": "0.06 eV, or 7% of HSE06's barrier", "all_give_the_reaction_energy_one_sign": true}, "paths": {"HSE06": {"distance_along_it_angstrom": [0.0, 0.94, 2.03, 2.87, 3.64, 4.33, 5.08], "uncorrected_energy_eV": [0.0, 0.17, 0.82, 0.63, 0.55, 0.53, 0.46], "lengths_angstrom": {"Zn27–O264": [2.95, 2.86, 2.82, 2.57, 2.34, 2.25, 2.13], "Zn30–O126": [2.16, 2.22, 2.38, 2.75, 3.1, 3.14, 3.09], "Zn30–O264": [3.53, 3.08, 2.94, 2.87, 2.69, 2.51, 2.14], "Zn54–O264": [2.12, 2.33, 2.55, 2.86, 3.13, 3.23, 3.33], "O126–H266": [3.16, 2.87, 1.92, 1.56, 1.47, 1.39, 1.02], "Hf147–O229": [2.52, 2.48, 2.48, 2.49, 2.6, 2.82, 2.92], "O264–H266": [1.0, 0.99, 0.96, 1.0, 1.02, 1.05, 1.47]}}, "r²SCAN": {"distance_along_it_angstrom": [0.0, 0.62, 1.4, 2.14, 3.06, 4.07, 5.03], "uncorrected_energy_eV": [0.0, 0.07, 0.43, 0.84, 0.63, 0.54, 0.46], "lengths_angstrom": {"Zn27–O264": [2.92, 2.9, 2.84, 2.8, 2.52, 2.25, 2.12], "Zn30–O126": [2.15, 2.18, 2.26, 2.36, 2.78, 3.15, 3.09], "Zn30–O264": [3.53, 3.3, 2.86, 2.91, 2.8, 2.61, 2.14], "Zn54–O264": [2.1, 2.18, 2.48, 2.56, 2.9, 3.19, 3.32], "O126–H266": [3.18, 3.0, 2.58, 1.92, 1.54, 1.42, 1.03], "Hf147–O229": [2.54, 2.5, 2.49, 2.48, 2.51, 2.76, 2.94], "Hf171–O202": [2.93, 3.01, 3.05, 3.06, 3.05, 2.85, 2.61], "O264–H266": [1.01, 1.0, 0.98, 0.97, 1.01, 1.05, 1.47]}}}, "hydrogen's_vibrations_in_r²SCAN": {"moving_atoms_with_all_others_held": ["H266"], "harmonic_modes_per_cm": {"start": [867, 1330, 2826], "top": ["376i", 1185, 3559], "end": [1060, 1314, 2444]}, "zero_point_energy_to_add_eV": {"barrier": {"H": -0.017, "D": -0.012}, "reverse_barrier": {"H": -0.005, "D": -0.003}, "reaction_energy": {"H": -0.013, "D": -0.009}}}, "electrons_in_HSE06": {"gap of amorphous InGaZn₄O₇, eV": 2.47, "start": {"iao_charges": {"O264": -0.83, "H265": 0.38, "H266": 0.38, "Zn30": 1.5, "O126": -0.95}}, "top": {"iao_charges": {"O264": -0.82, "H265": 0.36, "H266": 0.35, "Zn30": 1.5, "O126": -0.93}}, "end": {"iao_charges": {"O264": -1.03, "H265": 0.36, "H266": 0.35, "Zn30": 1.49, "O126": -0.8}}}, "ends_in_HSE06": {"start": [{"atom": "O264", "bonds_angstrom": {"H265": 0.975, "H266": 1.0, "Zn54": 2.116}, "bond_angles_degrees": [82.0, 105.0, 133.3]}, {"atom": "H265", "bonds_angstrom": {"O264": 0.975}}, {"atom": "H266", "bonds_angstrom": {"O264": 1.0}}, {"atom": "Zn30", "bonds_angstrom": {"O134": 1.919, "O226": 1.959, "O231": 1.962, "O126": 2.16}, "bond_angles_degrees": [95.2, 96.0, 99.2, 105.2, 124.1, 140.7]}, {"atom": "O126", "bonds_angstrom": {"Ga2": 1.808, "In18": 2.059, "Zn30": 2.16}, "bond_angles_degrees": [94.4, 120.6, 141.3]}], "end": [{"atom": "O264", "bonds_angstrom": {"H265": 0.963, "Zn27": 2.128, "Zn30": 2.143, "Zn57": 2.27}, "bond_angles_degrees": [82.3, 87.7, 93.3, 103.4, 130.6, 135.5]}, {"atom": "H265", "bonds_angstrom": {"O264": 0.963}}, {"atom": "H266", "bonds_angstrom": {"O126": 1.021}}, {"atom": "Zn30", "bonds_angstrom": {"O134": 1.902, "O231": 1.916, "O226": 1.929, "O264": 2.143}, "bond_angles_degrees": [79.5, 91.2, 107.8, 117.8, 124.4, 126.8]}, {"atom": "O126", "bonds_angstrom": {"H266": 1.021, "Ga2": 1.856, "In18": 2.094}, "bond_angles_degrees": [97.6, 102.8, 138.6]}]}, "near_atoms_in_HSE06_angstrom": {"start": {"H266": [0.67, 1.26, -0.11], "O264": [0.29, 1.0, -1.0], "H265": [0.6, 0.09, -1.15], "O126": [-0.31, -1.54, 0.96], "O121": [0.77, 1.13, 1.47], "Ga2": [1.16, -0.66, 1.55], "Zn27": [-1.28, 1.43, 1.46], "Zn30": [-2.26, -1.18, 0.1], "O134": [-2.74, 0.22, 1.32], "Zn57": [-2.14, 1.39, -1.61], "O263": [-0.86, -2.58, -1.6], "O255": [1.32, -0.83, -2.73], "O90": [-1.99, 2.57, 0.04], "O249": [2.72, -1.37, 0.72], "O260": [-1.16, 0.46, -3.09], "Zn54": [0.95, 1.24, -2.99], "In18": [-0.17, -3.45, 0.23], "O231": [-3.09, -0.36, -1.48], "Hf151": [-0.43, -1.5, -3.32], "O99": [2.92, 1.12, -2.18], "O215": [1.81, -1.13, 3.24], "O226": [-2.98, -3.0, 0.17], "Zn52": [-2.38, -2.75, 3.08], "O252": [-1.1, -4.01, 2.25], "Hf147": [3.34, -0.53, -3.39], "In12": [-4.42, 0.24, 2.43], "Zn38": [-4.83, -2.89, 0.81], "O189": [5.48, -1.09, 1.13], "O229": [5.22, -2.04, -4.1]}, "top, those over 0.1 Å from the start": {"H266": [0.0, 0.0, 0.0], "O264": [-0.03, 0.4, -0.87], "H265": [0.57, -0.18, -1.41], "O126": [-0.21, -1.59, 1.06], "O121": [0.77, 1.03, 1.64], "Ga2": [1.26, -0.71, 1.67], "O249": [2.79, -1.43, 0.8], "O260": [-1.11, 0.57, -3.14], "O99": [2.79, 1.15, -2.2], "O215": [1.92, -1.18, 3.35]}, "end, those over 0.1 Å from the start": {"H266": [-0.37, -1.05, 0.5], "O264": [-0.85, 0.01, -0.4], "H265": [-0.11, -0.12, -1.0], "O126": [0.11, -1.69, 1.13], "O121": [0.99, 1.12, 1.49], "Ga2": [1.52, -0.57, 1.59], "Zn27": [-1.07, 1.31, 1.27], "Zn30": [-2.68, -1.03, 0.01], "O134": [-2.63, 0.17, 1.48], "Zn57": [-2.24, 1.39, -1.54], "O263": [-0.81, -2.71, -1.61], "O255": [1.21, -0.8, -2.63], "O249": [2.98, -1.39, 0.75], "O260": [-1.19, 0.53, -3.01], "Zn54": [0.81, 1.23, -3.02], "O231": [-3.56, -0.13, -1.45], "O99": [2.65, 1.23, -2.18], "O215": [2.01, -1.14, 3.31], "Hf147": [3.13, -0.47, -3.33], "In12": [-4.33, 0.29, 2.51], "Zn38": [-4.78, -2.98, 0.84], "O189": [5.69, -1.1, 1.12], "O229": [5.36, -2.16, -4.17]}}, "other_routes_in_r²SCAN": ["Its top lies 0.13 eV under the given one's, and in it O264–H266 doesn't change as named."], "run_times": ["r²SCAN relaxation in our DFT code (263 atoms): 108 s on 16 vCPUs (AMD EPYC).", "r²SCAN single point with a search for lower states in our DFT code, 4 runs (263 to 266 atoms): 173 to 250 s each on 32 vCPUs (AMD EPYC).", "sketches of the reaction's routes from a model of springs: 4 s on 2 vCPUs (AMD EPYC).", "searches for saddles and their ends with a learned potential, and not DFT (266 atoms): 32 s on one shared H100.", "r²SCAN single point in our DFT code, 3 runs (266 atoms): 67 to 135 s each on 16 vCPUs (AMD EPYC).", "r²SCAN relaxation of a reaction's end in our DFT code, 6 runs (266 atoms): 182 to 416 s each on 16 vCPUs (AMD EPYC, Intel Xeon).", "r²SCAN elastic band in our DFT code, 2 runs (266 atoms): 654 to 2,058 s each on 32 vCPUs (AMD EPYC, Intel Xeon).", "r²SCAN relaxation of a reaction's end in our DFT code, 3 runs (266 atoms): 17 to 25 s each on one H100.", "HSE06 relaxation in our DFT code (263 atoms): 42 s on one H200.", "HSE06 single point with a search for lower states in our DFT code (263 atoms): 1,211 s on 32 vCPUs (AMD EPYC).", "HSE06 relaxation of a reaction's end in our DFT code, 2 runs (266 atoms): 33 to 46 s each on one H200.", "HSE06 elastic band in our DFT code (266 atoms): 132 s on one H200.", "HSE06 single point with a search for lower states in our DFT code, 3 runs (266 atoms): 60 to 63 s each on one H200.", "HISS single point with a search for lower states in our DFT code, 3 runs (266 atoms): 80 to 101 s each on one H200.", "HISS single point with a search for lower states in our DFT code (263 atoms): 1,617 s on 32 vCPUs (AMD EPYC).", "RPBE single point with a search for lower states in our DFT code, 4 runs (263 to 266 atoms): 101 to 125 s each on 32 vCPUs (AMD EPYC, Intel Xeon).", "r²SCAN+rVV10 single point with a search for lower states in our DFT code, 4 runs (263 to 266 atoms): 117 to 203 s each on 32 vCPUs (AMD EPYC, Intel Xeon).", "r²SCAN displacements of hydrogen in our DFT code, 3 runs (266 atoms): 261 to 314 s each on 16 vCPUs (AMD EPYC)."]}